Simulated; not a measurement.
{"formula": "NbMnFeSn", "space_group": "F-43m", "property": "plasma frequency and Fermi velocity", "method": {"name": "r²SCAN", "program": "The DFT code and BoltzTraP2 26.3.1", "known_error": "In our tests on 28 metals, its plasma frequencies missed the measured ones by 13% in the median and were mostly too high, most of all in the magnets Fe and FeSn, at 1.7 and 2.6 times the measured."}, "notes": ["BoltzTraP2 interpolated the bands from 168 irreducible k-points. The sums over the Fermi surface are at 300 K, without spin–orbit coupling, averaged over magnetic domains. The plasma frequency is Drude's, unscreened. All electrons are taken to have one mean free path λ, which isn't calculated. Correlations that make electrons heavier are left out.", "These are the figures of the magnetic order that is given, and can change much with that order.", "The remaining notes are on the crystal's structure and ground state.", "r²SCAN puts the magnetic metals Cr, Fe and Co too low in energy beside many of their compounds, so one that has been made can seem unstable, most of all where that element is among its competing phases.", "r²SCAN can give a metal moments that are too large, or that the real one lacks, and can choose the wrong order."], "caution": "The crystal's structure or ground state is in some doubt; see the notes after the results.", "values": {"plasma_frequency_eV": 2.47, "rms_fermi_velocity_1e5_m_per_s": 3.18, "resistivity_times_mean_free_path_1e-16_ohm_m2": 26.5}, "structure": {"cell": {"a": 6.283}, "sites": [["Nb", "4a", 0, 0, 0], ["Mn", "4c", 0.25, 0.25, 0.25], ["Fe", "4d", 0.75, 0.75, 0.75], ["Sn", "4b", 0.5, 0.5, 0.5]], "relaxed_in": "r²SCAN", "starting_structure": "a calculated one from the Alexandria database"}, "ground_state": {"method": "r²SCAN", "program": "dft", "energy_above_hull_meV_per_atom": 110, "magnetic_order": "antiferromagnetic"}, "notes_on_the_results": {"notes": ["On their own k-mesh, these sums have 0.36 states per eV and atom at the Fermi level.", "The remaining notes are on the crystal's structure and ground state.", "In its magnetic order, a distortion strains the crystal by up to 0.8%, which is averaged out in the structure that is given."]}, "run_times": {"this_property": ["r²SCAN single point with band energies, 3 runs (8 atoms, 1,728 k-points, spin-polarised): from 38 s (bands at 72 k-points) to 50 s (bands at 320 k-points) on 16 vCPUs (AMD EPYC), summing to 2.1 min.", "BoltzTraP2, band interpolation and Boltzmann transport, 2 runs (8 atoms, 10 bands): 5 s (72 irreducible k-points) and 6 s (168 irreducible k-points) on 4 vCPUs (AMD EPYC).", "Together these used 35 vCPU-minutes."]}}